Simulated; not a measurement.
{"material": "amorphous Hf₈₇Zr₁₃ oxide", "nominal_atomic_percent": {"Hf": 29.0, "O": 66.67, "Zr": 4.33}, "how_its_cells_were_made": "The learned potential PET-MAD-S 1.6 cooled 6 melts of about 100 atoms (starting temperature 4300 to 4500 K) at 95 to 290 K/ps, with its pressure corrected to DFT's, to 45% of their starting temperature, and then to 300 K in a few ps. VASP, in r²SCAN+rVV10 without spin, then relaxed each glass's atoms and volume at 0 K. Springs kept the hot anions from pairing. So fast a quench leaves more disorder than a real glass has, and the composition may really crystallise or unmix.", "cell": "Number 1 of 6. One cell's values scatter about the glass's.", "atoms_in_the_cell": {"Hf": 29, "O": 66, "Zr": 4}, "structure": {"method": "A learned potential's quench, last relaxed in r²SCAN+rVV10 by our DFT code.", "cubic_cell_side_angstrom": 10.803, "positions_angstrom": {"Hf": [[10.14, 9.73, 10.4], [10.15, 2.82, 5.59], [6.38, 4.25, 5.67], [10.16, 0.46, 2.35], [4.46, 7.22, 0.68], [0.42, 7.58, 5.32], [2.95, 5.41, 4.38], [1.65, 1.25, 10.06], [10.78, 5.12, 3.11], [1.98, 7.57, 9.17], [2.33, 0.85, 4.03], [4.9, 7.08, 7.79], [5.67, 1.06, 5.11], [4.51, 4.16, 9.29], [10.33, 5.8, 10.62], [8.5, 10.29, 5.54], [2.66, 4.36, 1.37], [9.39, 8.14, 2.61], [5.87, 9.37, 2.77], [8.32, 2.71, 0.09], [0.76, 0.08, 7.05], [4.32, 1.47, 0.92], [7.24, 7.17, 4.98], [3.21, 2.43, 6.8], [3.68, 9.0, 5.07], [6.06, 4.41, 2.62], [6.99, 9.97, 10.58], [8.73, 4.53, 8.09], [3.8, 10.23, 8.38]], "O": [[5.26, 3.36, 7.24], [3.66, 5.36, 10.69], [5.68, 5.75, 9.01], [8.35, 6.16, 6.84], [7.4, 3.3, 8.93], [5.86, 0.22, 1.34], [0.35, 6.96, 7.28], [3.24, 0.15, 10.39], [8.68, 9.8, 1.08], [8.46, 9.15, 9.28], [5.82, 6.21, 6.23], [9.74, 3.73, 3.91], [0.53, 7.21, 3.24], [7.76, 1.0, 9.94], [9.34, 7.31, 4.57], [7.45, 8.11, 3.07], [1.85, 4.12, 3.29], [1.9, 9.33, 8.25], [5.44, 8.17, 4.48], [2.36, 1.06, 8.17], [0.42, 1.4, 3.7], [0.65, 4.73, 1.19], [1.95, 9.6, 3.73], [4.41, 3.32, 1.86], [1.11, 5.66, 9.38], [2.79, 4.32, 6.04], [2.33, 7.77, 0.31], [10.36, 9.22, 6.45], [9.56, 9.91, 3.79], [9.52, 6.32, 1.66], [2.76, 3.71, 8.41], [0.33, 0.57, 0.57], [4.49, 8.93, 6.91], [5.72, 10.49, 9.11], [5.05, 2.32, 9.87], [7.77, 8.65, 6.45], [2.54, 7.34, 5.07], [7.16, 0.79, 6.57], [10.76, 7.94, 9.8], [7.02, 3.68, 1.05], [7.26, 5.33, 4.13], [2.51, 2.76, 0.13], [5.6, 6.04, 1.74], [4.48, 10.56, 4.03], [9.78, 0.93, 6.16], [3.77, 2.02, 4.9], [0.69, 5.52, 5.17], [4.67, 0.9, 7.11], [8.99, 1.83, 1.72], [7.0, 10.61, 4.16], [2.91, 0.99, 2.18], [3.06, 6.43, 7.75], [10.54, 3.89, 7.35], [4.76, 4.76, 4.27], [6.1, 8.48, 0.72], [9.67, 3.96, 10.05], [8.88, 6.24, 9.25], [6.36, 2.73, 4.32], [4.03, 8.61, 2.2], [2.45, 10.46, 5.95], [0.16, 9.09, 1.52], [1.27, 2.02, 6.1], [0.0, 0.26, 8.94], [8.22, 3.52, 6.31], [4.13, 8.18, 9.42], [2.95, 6.26, 2.35]], "Zr": [[9.17, 7.75, 7.85], [1.98, 8.24, 2.23], [1.42, 5.07, 7.37], [6.41, 1.56, 8.34]]}}, "density": {"method": "The volume that VASP's r²SCAN+rVV10 gave after the learned potential's quench.", "known_error": "It was 4% from the measured density (root mean square) in 45 oxide glasses and dense films.", "g_per_cm3": 8.69}, "thermal_conductivity": {"method": "Calculated by the harmonic theory of Allen and Feldman, in r²SCAN+rVV10 without spin, by our plane-wave PAW DFT code. That relaxed the cell's atoms again at its volume, to 0.003 eV/Å, and found its force constants by perturbation theory, at 500 eV and Γ. They were interpolated to 4×4×4 wavevectors, with the long-ranged forces of the Born charges. A mode's diffusivity sums its couplings to the others by the heat flux, and we gave that sum's delta function a Gaussian's standard deviation of 1.1 meV, which is four spacings of the lower half of the modes. The modes have Bose–Einstein statistics, and the structure is frozen at every temperature. Anharmonicity, the long free paths of sound waves, any electrons' heat and a film's interfaces are left out.", "known_error": "It usually reads low, and it failed its check on films. For about 55 bulk oxide glasses at room temperature, it gave a median 0.8 of the measured value, and 0.65 to 1.1 for eight in ten. About a quarter of those were measured as diffusivities, which we multiplied by our own heat capacities. For 19 oxide and nitride films the median was 0.8 too, but that range was 0.5 to 1.6, and it predicted the changes between one laboratory's films no better than assuming none. In–Zn and In–Ga–Zn oxides read 0.45 to 0.75, and no oxide of Hf or Zr could be checked. Other temperatures are nearly unchecked, and the cold values can be much lower still, as Si₃N₄'s was at 100 K.", "cautions": ["Some of these results are doubtful; see the notes after them."], "at_300_k_w_per_m_k": 0.815, "along_x_y_and_z_at_300_k_w_per_m_k": [0.776, 0.829, 0.84], "by_temperature_w_per_m_k": {"100 K": 0.391, "150 K": 0.544, "200 K": 0.663, "250 K": 0.751, "300 K": 0.815, "400 K": 0.896, "500 K": 0.941, "600 K": 0.968}, "notes_on_the_results": {"cautions": ["In this cell, some interpolated modes away from Γ are imaginary, and are left out."]}}, "dielectric_response": {"method": "Perturbation theory in r²SCAN+rVV10 by our DFT code, on a shifted 2×2×2 mesh, with the ions' part from the harmonic modes at Γ. One soft mode can dominate that part in a cell.", "known_error": "These weren't themselves checked against measurements. In 356 oxide cells both constants were a median 2% above those of a method in VASP, whose static constant erred by about 25% against measured oxides. That one was 1.6 to 1.8 times too high for five of nine films with much La or Zr, and only 0.4 to 0.6 of the four highest measured constants, those of Nb₂O₅, SrTa₂O₆, LaLuO₃ and a bismuth borate.", "electronic_dielectric_constant": 4.31, "static_dielectric_constant": 17.7, "mean_born_charges_e": {"Hf": 4.96, "O": -2.49, "Zr": 5.1}}, "notes_on_the_results": {"remarks": ["1 of the 6 melts showed Bragg peaks at first, and ended amorphous only when cooled again, faster."]}, "run_times": ["r²SCAN+rVV10 relaxation, perturbation theory with a field and Allen–Feldman sums in our DFT code (99 atoms): 969 s on 16 vCPUs (AMD EPYC)."]}